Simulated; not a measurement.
{"formula": "K6SnF12", "space_group": "R-3", "property": "electric field gradients and quadrupole couplings", "method": {"name": "r²SCAN", "program": "dft", "known_error": "In our tests on 74 crystals, none a known magnet or with a U, 83 quadrupole couplings lay typically 10% from the measured ones, but small ones can be far off, and in four salts with nearly degenerate d orbitals Fe's Mössbauer splittings were mostly 1.6 to 3 times too large."}, "notes": ["The gradients are for atoms at rest. Vzz is the tensor's principal value of largest size. A coupling is the size of eQVzz/h, for the isotope's tabulated quadrupole moment Q (Stone, IAEA, INDC(NDS)-0833, 2021). A site's number counts its element's sites in the structure's order.", "Spin–orbit coupling is left out, which can move the gradients at and beside Sn. In our tests it moved some heavy elements' by next to nothing, and Bi's in Bi₂Se₃ by over half.", "The gradients are those of the magnetic state, whose order, uneven filling of the orbitals or slight distortion can give a site a gradient or an asymmetry that the structure's symmetry forbids. Where it makes a site's atoms differ, the largest is given. An NQR line leaves out the hyperfine field of that order, which would split it.", "The remaining notes are on the crystal's structure and ground state.", "r²SCAN can give a metal moments that are too large, or that the real one lacks, and can choose the wrong order."], "caution": "Some of these results are doubtful; see the notes after them.", "values": {"sites": {"K": {"Vzz_1e21_V_per_m2": -1.83, "asymmetry": 0.9, "Vzz_axis": "at 41° to its shortest bond (to F)", "isotope": "39K", "quadrupole_coupling_size_MHz": 2.67, "highest_NQR_line_MHz": 1.5}, "Sn": {"Vzz_1e21_V_per_m2": 3.29, "asymmetry": 0.0}, "F1": {"Vzz_1e21_V_per_m2": 10.8, "asymmetry": 0.04}, "F2": {"Vzz_1e21_V_per_m2": 16.5, "asymmetry": 0.04}}}, "structure": {"cell": {"a": 11.016, "c": 10.381}, "sites": [["K", "18f", 0.0722, 0.2634, 0.6505], ["Sn", "3a", 0, 0, 0], ["F", "18f", 0.0459, 0.1674, 0.8948], ["F", "18f", 0.0708, 0.2521, 0.3961]], "relaxed_in": "r²SCAN", "starting_structure": "a calculated one from the Alexandria database"}, "ground_state": {"method": "r²SCAN", "program": "dft", "energy_above_hull_meV_per_atom": 54, "magnetic_order": "ferromagnetic", "kind_of_order_is_decided_in_this_method": false}, "notes_on_the_results": {"notes": ["At Sn, F1 and F2, a coarser mesh of k-points may change the gradient by up to a quarter, or by 0.04 × 10²¹ V/m² where it is small.", "Where the asymmetry is near 1, Vzz's sign and axis say little.", "The remaining notes are on the crystal's structure and ground state.", "The magnetic order is undecided, since the lowest states are too close to rank with confidence.", "The ground state's Fermi level lies less than 0.1 eV above a gap of about 1.1 eV, with 1 electron between them for every 19 atoms, and less than 0.1 eV below a gap of about 4.6 eV, with 2 holes between them for every 19 atoms. The crystal's carriers and moments are those of holes in its anions' p bands. A functional without exact exchange spreads such holes too far, and so can a hybrid on the same symmetric structure. A real crystal would probably trap them, on single anions or in bonds between two, and not be a magnetic metal."]}, "run_times": {"this_property": ["r²SCAN single point with electric field gradients, 2 runs (19 atoms, spin-polarised): 57 s (275 k-points) and 1.9 min (540 k-points) on 16 vCPUs (Intel Xeon)."]}}